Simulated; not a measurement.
{"formula": "La2Bi4O9", "space_group": "C2", "property": "Raman spectrum", "method": {"name": "harmonic modes at Γ, from force constants, Born charges and Raman tensors by perturbation theory in r²SCAN, with Placzek's formula for a powder's areas at 532 nm and 300 K, off resonance", "program": "The DFT code, with our own scripts for the modes, their symmetries and their areas", "known_error": "In our tests on 40 insulators, half of 110 measured Raman lines were met within 1.4%, and nine in ten within 7%; the line of largest area was the one that is measured strongest in 8 of 10 crystals (whose spectra we took from memory), and no efficiency was set against a measured one."}, "notes": ["Strongest means of largest area. Widths aren't calculated, and a narrow line may stand taller.", "Only a few kinds of bond are examined in naming a mode's motion, so it may also stretch others.", "The vibrations are calculated without spin–orbit coupling, which can shift them with such heavy atoms.", "Stability away from Γ wasn't calculated.", "The remaining notes are on the crystal's structure and ground state.", "The gap in r²SCAN is typically 20 to 30% too narrow, by our tests."], "caution": "Some of these results are doubtful; see the notes after them.", "values": {"lines_allowed_by_symmetry": 42, "strongest_line_cm-1": 595, "strongest_line_percent_of_area": 11, "strongest_line_efficiency_1e-9_per_cm_per_sr": 350, "total_efficiency_1e-9_per_cm_per_sr": 3200, "lines": [{"frequency_cm-1": 58, "symmetry": "A", "area_percent_of_strongest": 74, "kinetic_energy_and_motion": "Bi 96%"}, {"frequency_cm-1": 61, "symmetry": "B", "area_percent_of_strongest": 27, "kinetic_energy_and_motion": "Bi 78%, O 16%"}, {"frequency_cm-1": 64, "symmetry": "B", "area_percent_of_strongest": 41, "kinetic_energy_and_motion": "Bi 82%"}, {"frequency_cm-1": 83, "symmetry": "A", "area_percent_of_strongest": 75, "kinetic_energy_and_motion": "Bi 90%"}, {"frequency_cm-1": 84, "symmetry": "B", "area_percent_of_strongest": 14, "kinetic_energy_and_motion": "Bi 65%, La 24%"}, {"frequency_cm-1": 86, "symmetry": "A", "area_percent_of_strongest": 29, "kinetic_energy_and_motion": "Bi 66%, La 30%"}, {"frequency_cm-1": 90, "symmetry": "A", "area_percent_of_strongest": 8, "kinetic_energy_and_motion": "La 57%, Bi 38%"}, {"frequency_cm-1": 92, "symmetry": "B", "area_percent_of_strongest": 4, "kinetic_energy_and_motion": "Bi 46%, O 30%, La 25%"}, {"frequency_cm-1": 95, "symmetry": "B", "area_percent_of_strongest": 4, "kinetic_energy_and_motion": "Bi 46%, La 43%"}, {"frequency_cm-1": 103, "symmetry": "A", "area_percent_of_strongest": 4, "kinetic_energy_and_motion": "La 53%, Bi 44%"}, {"frequency_cm-1": 112, "symmetry": "A", "area_percent_of_strongest": 22, "kinetic_energy_and_motion": "Bi 88%"}, {"frequency_cm-1": 115, "symmetry": "B", "area_percent_of_strongest": 1, "kinetic_energy_and_motion": "La 70%, Bi 27%"}, {"frequency_cm-1": 147, "symmetry": "B", "area_percent_of_strongest": 16, "kinetic_energy_and_motion": "O 71%, Bi 21%"}, {"frequency_cm-1": 150, "symmetry": "A", "area_percent_of_strongest": 54, "kinetic_energy_and_motion": "Bi 52%, O 27%, La 21%"}, {"frequency_cm-1": 153, "symmetry": "B", "area_percent_of_strongest": 8, "kinetic_energy_and_motion": "Bi 45%, La 32%, O 23%"}, {"frequency_cm-1": 171, "symmetry": "A", "area_percent_of_strongest": 10, "kinetic_energy_and_motion": "La 54%, O 33%"}, {"frequency_cm-1": 196, "symmetry": "A", "area_percent_of_strongest": 79, "kinetic_energy_and_motion": "O 69%, La 16%, Bi 15%"}, {"frequency_cm-1": 208, "symmetry": "B", "area_percent_of_strongest": 2, "kinetic_energy_and_motion": "O 49%, La 26%, Bi 25%"}, {"frequency_cm-1": 209, "symmetry": "A", "area_percent_of_strongest": 11, "kinetic_energy_and_motion": "O 71%, La 26%"}, {"frequency_cm-1": 224, "symmetry": "B", "area_percent_of_strongest": 3, "kinetic_energy_and_motion": "O 92%"}, {"frequency_cm-1": 252, "symmetry": "A", "area_percent_of_strongest": 54, "kinetic_energy_and_motion": "O 97%; stretches Bi–O"}, {"frequency_cm-1": 253, "symmetry": "B", "area_percent_of_strongest": 20, "kinetic_energy_and_motion": "O 87%; stretches Bi–O"}, {"frequency_cm-1": 269, "symmetry": "A", "area_percent_of_strongest": 3, "kinetic_energy_and_motion": "O 90%"}, {"frequency_cm-1": 274, "symmetry": "B", "area_percent_of_strongest": 3, "kinetic_energy_and_motion": "O 91%"}, {"frequency_cm-1": 295, "symmetry": "B", "area_percent_of_strongest": 20, "kinetic_energy_and_motion": "O 95%"}, {"frequency_cm-1": 303, "symmetry": "A", "area_percent_of_strongest": 50, "kinetic_energy_and_motion": "O 96%; stretches Bi–O"}, {"frequency_cm-1": 319, "symmetry": "A", "area_percent_of_strongest": 23, "kinetic_energy_and_motion": "O 94%"}, {"frequency_cm-1": 334, "symmetry": "B", "area_percent_of_strongest": 1, "kinetic_energy_and_motion": "O 99%"}, {"frequency_cm-1": 336, "symmetry": "A", "area_percent_of_strongest": 27, "kinetic_energy_and_motion": "O 97%"}, {"frequency_cm-1": 339, "symmetry": "B", "area_percent_of_strongest": 19, "kinetic_energy_and_motion": "O 98%"}, {"frequency_cm-1": 344, "symmetry": "A", "area_percent_of_strongest": 27, "kinetic_energy_and_motion": "O 98%"}, {"frequency_cm-1": 370, "symmetry": "B", "area_percent_of_strongest": 8, "kinetic_energy_and_motion": "O 99%; stretches Bi–O"}, {"frequency_cm-1": 377, "symmetry": "A", "area_percent_of_strongest": 32, "kinetic_energy_and_motion": "O 99%; stretches Bi–O"}, {"frequency_cm-1": 384, "symmetry": "B", "area_percent_of_strongest": 14, "kinetic_energy_and_motion": "O 99%; stretches Bi–O"}, {"frequency_cm-1": 389, "symmetry": "A", "area_percent_of_strongest": 25, "kinetic_energy_and_motion": "O 99%; stretches Bi–O"}, {"frequency_cm-1": 404, "symmetry": "B", "area_percent_of_strongest": 8, "kinetic_energy_and_motion": "O 98%; stretches Bi–O"}, {"frequency_cm-1": 431, "symmetry": "A", "area_percent_of_strongest": 5, "kinetic_energy_and_motion": "O 97%; stretches Bi–O"}, {"frequency_cm-1": 454, "symmetry": "B", "area_percent_of_strongest": "<1", "kinetic_energy_and_motion": "O 98%"}, {"frequency_cm-1": 486, "symmetry": "B", "area_percent_of_strongest": "<1", "kinetic_energy_and_motion": "O 97%; stretches Bi–O"}, {"frequency_cm-1": 514, "symmetry": "A", "area_percent_of_strongest": 5, "kinetic_energy_and_motion": "O 97%; stretches Bi–O"}, {"frequency_cm-1": 547, "symmetry": "B", "area_percent_of_strongest": "<1", "kinetic_energy_and_motion": "O 97%; stretches Bi–O"}, {"frequency_cm-1": 595, "symmetry": "A", "area_percent_of_strongest": 100, "kinetic_energy_and_motion": "O 95%; stretches Bi–O"}], "optical_modes_by_where_symmetry_allows_them": {"Raman and infrared": "21A + 21B"}, "mean_electronic_permittivity": 5.5}, "structure": {"cell": {"a": 18.259, "b": 4.041, "c": 6.92, "beta": 97.52}, "sites": [["La", "4c", 0.2437, 0, 0.751], ["Bi", "4c", 0.0774, 0.5328, 0.8745], ["Bi", "4c", 0.0857, 0.997, 0.347], ["O", "2a", 0, 0.9271, 0], ["O", "4c", 0.1024, 0.9452, 0.6813], ["O", "4c", 0.1066, 0.5106, 0.2102], ["O", "4c", 0.1959, 0.4992, 0.9106], ["O", "4c", 0.2016, 0.0071, 0.3874]], "relaxed_in": "r²SCAN", "starting_structure": "a calculated one from the Alexandria database"}, "ground_state": {"method": "r²SCAN", "program": "dft", "energy_above_hull_meV_per_atom": 58, "magnetic_order": "none"}, "notes_on_the_results": {"notes": ["The line at 196 cm⁻¹ is 79% as strong as the strongest, so the calculation's error could make them change places.", "In the vibration at 595 cm⁻¹, with the largest move of an atom taken as 0.1 Å, the first-order changes of length include 0.00 to +0.11 Å for Bi–O (2.10 to 2.37 Å long, and changing most at 2.10) and −0.04 to −0.01 Å for La–O (2.45 to 2.71 Å long, and changing most at 2.48).", "With a least direct gap of only 2.08 eV in r²SCAN, the Raman strengths are rough, and in our test a gap of 1.2 eV gave ZnO the wrong strongest line. They grow fast as a gap narrows, so any error in the gap shows in them, and a laser of 2.33 eV that is near the real gap, or above it, gives other strengths, by resonance.", "Polar modes are given at their transverse frequencies, with only the Raman area that is scattered within about 15 cm⁻¹ of those. Their longitudinal and oblique waves scatter at other frequencies, up to 601 cm⁻¹, and are left out of the lines, the total and the shares."]}, "run_times": {"this_property": ["r²SCAN DFPT Γ-point phonons, permittivity and Born charges with their ground state (15 atoms, 80 k-points, further k-points of its own for the field's response): 3.6 min on 4 vCPUs (AMD EPYC 9R45).", "r²SCAN DFPT Raman tensors and χ⁽²⁾ with their ground state (15 atoms, 48 k-points, 243-point k-mesh for the density and further k-points of its own for the field's response): 1.7 min on 16 vCPUs (AMD EPYC).", "Together these used 42 vCPU-minutes."]}}